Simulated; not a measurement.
{"formula": "MgAg2Ga", "space_group": "P4/mmm", "property": "orbital make-up of the electronic states", "method": {"name": "r²SCAN, with Löwdin's projections of the states", "program": "our DFT code", "known_error": "In our tests on 61 crystals, our DFT code and VASP agreed within 0.05 eV on a centre and 1 point on a share nine times in ten, but another choice of orbitals often changes a share by 10 to 60% of itself, and typically moves a centre by 0.1 eV, or by 0.3 for an early metal's d and 0.7 for a metal's p."}, "notes": ["Our DFT code projects the states on free atoms' orbitals, made orthogonal by Löwdin's method, and our own script averages over energy, so counts and shares are approximate.", "A shell's centre is the mean energy of the middle 80% of its filled states, over all its element's atoms, and its marks are the means around their 10% and 90% points. Its count includes its share of the bonds, so a formally empty shell has one too.", "Energies are from the Fermi level, and states are counted down to −12 eV, or −17 for Ga 4s and Ga 4p. A shell may have gaps between its marks, so its centre is a mean and needn't be a level. Weight in a distant band can pull a mark far out, and the centre too.", "Densities of states are of both spins, and are converged to about 5%, except beside narrow peaks and in dips. Those at the Fermi level are averaged over about 0.1 eV, so beside a steep edge they take in its tail.", "The rest of the states lies in shells that aren't named, such as most elements' outer s, or in no orbital, as between the atoms. Most metals' empty p shells aren't projected on, so their neighbours' counts and shares take in part of that weight."], "caution": "The crystal's structure or ground state is in some doubt; see the notes after the results.", "values": {"filled_shells": {"Ag 4d": {"electrons_per_atom": 9.8, "centre_eV": -5.44, "lower_mark_eV": -6.3, "upper_mark_eV": -4.4}, "Ga 4s": {"electrons_per_atom": 1.6, "centre_eV": -6.33, "lower_mark_eV": -8.8, "upper_mark_eV": -1.4}, "Ga 4p": {"electrons_per_atom": 2.9, "centre_eV": -3.15, "lower_mark_eV": -6.5, "upper_mark_eV": -0.5}}, "states_at_the_fermi_level_per_eV_per_atom": 0.28, "mean_states_per_eV_per_atom_in_ranges_from_the_fermi_level": {"−1.5 to 0 eV": 0.3, "−0.3 to 0 eV": 0.29, "0 to 0.3 eV": 0.28, "0 to 1.5 eV": 0.27}, "shares_at_the_fermi_level_percent": {"Ga 4p": 48, "Ga 4s": 10, "Ag 4d": 9, "the rest": 33}, "states_at_the_fermi_level_per_eV_per_atom_of_its_element": {"Ag 4d": 0.051, "Ga 4s": 0.11, "Ga 4p": 0.54}}, "structure": {"cell": {"a": 4.228, "c": 3.862}, "sites": [["Mg", "1a", 0, 0, 0], ["Ag", "2e", 0, 0.5, 0.5], ["Ga", "1c", 0.5, 0.5, 0]], "relaxed_in": "r²SCAN", "starting_structure": "a calculated one from the Open Quantum Materials Database"}, "ground_state": {"method": "r²SCAN", "program": "our DFT code", "energy_above_hull_meV_per_atom": 26, "magnetic_order": "none"}, "notes_on_the_results": {"notes": ["Within 1.5 eV of the Fermi level the density of states, per eV and atom and averaged over about 0.1 eV, is highest (0.33) at the lower end of that range. Within 1.5 eV of the Fermi level it is lowest (0.25) at +1.45 eV.", "The remaining notes are on the crystal's structure and ground state.", "Another structure of this formula, one from the Materials Project in space group Fm-3m, lies 18 meV per atom below the crystal."]}, "run_times": {"this_property": ["Our DFT code, r²SCAN single point with density of states (4 atoms, 9×9×9 k-mesh, 4,352-point k-mesh for the density of states): 26 s on 4 vCPUs (Intel Xeon)."]}}